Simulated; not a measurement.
{"formula": "ScTi2ZnN", "space_group": "P4/mmm", "property": "orbital make-up of the electronic states", "method": {"name": "r²SCAN, with Löwdin's projections of the states", "program": "our DFT code", "known_error": "In our tests on 61 crystals, our DFT code and VASP agreed within 0.05 eV on a centre and 1 point on a share nine times in ten, but another choice of orbitals often changes a share by 10 to 60% of itself, and typically moves a centre by 0.1 eV, or by 0.3 for an early metal's d and 0.7 for a metal's p."}, "notes": ["Our DFT code projects the states on free atoms' orbitals, made orthogonal by Löwdin's method, and our own script averages over energy, so counts and shares are approximate.", "A shell's centre is the mean energy of the middle 80% of its filled states, over all its element's atoms, and its marks are the means around their 10% and 90% points. Its count includes its share of the bonds, so a formally empty shell has one too.", "What a shell has below the lowest energy that is counted, as in the 2s bands of N, O and F, is left out, so its count can be short.", "In our tests against measurement (in arXiv:1505.05245 and arXiv:2007.11150), r²SCAN put the d states of Zn and Cd 1.6 to 3.2 eV too high.", "Energies are from the Fermi level, and states are counted down to −12 eV, or −17 for Zn 3d. A shell may have gaps between its marks, so its centre is a mean and needn't be a level. Weight in a distant band can pull a mark far out, and the centre too.", "Densities of states are of both spins, and are converged to about 5%, except beside narrow peaks and in dips. Those at the Fermi level are averaged over about 0.1 eV, so beside a steep edge they take in its tail.", "The rest of the states lies in shells that aren't named, such as most elements' outer s, or in no orbital, as between the atoms. Most metals' empty p shells aren't projected on, so their neighbours' counts and shares take in part of that weight.", "The d shell of Sc is wide enough to take in part of the neighbours' states, so its weight in the filled states and at the Fermi level can be too high."], "caution": "The crystal's structure or ground state is in some doubt; see the notes after the results.", "structure": {"cell": {"a": 4.11, "c": 4.338}, "sites": [["Sc", "1a", 0, 0, 0], ["Ti", "2e", 0, 0.5, 0.5], ["Zn", "1c", 0.5, 0.5, 0], ["N", "1b", 0, 0, 0.5]], "relaxed_in": "r²SCAN", "starting_structure": "a calculated one from the Alexandria database"}, "values": {"filled_shells": {"Sc 3d": {"electrons_per_atom": 2.0, "centre_eV": -2.1, "lower_mark_eV": -5.6, "upper_mark_eV": -0.5}, "Ti 3d": {"electrons_per_atom": 2.9, "centre_eV": -1.82, "lower_mark_eV": -5.4, "upper_mark_eV": -0.3}, "Zn 3d": {"electrons_per_atom": 9.9, "centre_eV": -7.01, "lower_mark_eV": -7.1, "upper_mark_eV": -6.9}, "N 2p": {"electrons_per_atom": 4.2, "centre_eV": -5.14, "lower_mark_eV": -6.4, "upper_mark_eV": -4.1}}, "states_at_the_fermi_level_per_eV_per_atom": 0.48, "mean_states_per_eV_per_atom_in_ranges_from_the_fermi_level": {"−1.5 to 0 eV": 0.71, "−0.3 to 0 eV": 0.53, "0 to 0.3 eV": 0.49, "0 to 1.5 eV": 0.86}, "shares_at_the_fermi_level_percent": {"Ti 3d": 76, "Sc 3d": 18, "N 2p": 1, "Zn 3d": 1, "the rest": 4}, "states_at_the_fermi_level_per_eV_per_atom_of_its_element": {"Sc 3d": 0.44, "Ti 3d": 0.91, "Zn 3d": 0.016, "N 2p": 0.033}}, "ground_state": {"method": "r²SCAN", "program": "our DFT code", "energy_above_hull_meV_per_atom": 45, "magnetic_order": "antiferromagnetic"}, "notes_on_the_results": {"notes": ["Within 1.5 eV of the Fermi level the density of states, per eV and atom and averaged over about 0.1 eV, is highest (1.23) at −0.95 eV. It stays above half of that from −1.58 to −0.78 eV, which reaches beyond those 1.5 eV. Within 1.5 eV of the Fermi level it is lowest (0.38) at −0.65 eV.", "The remaining notes are on the crystal's structure and ground state.", "Only some starts reach its moments, and DFT often gives such a metal moments that the real one lacks, so this one's may not be real."]}, "run_times": {"this_property": ["Our DFT code, r²SCAN single point with density of states (10 atoms, 324 k-points, 2,048-point k-mesh for the density of states, spin-polarised): 24 s on 16 vCPUs (AMD EPYC)."]}}